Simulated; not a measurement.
{"formula": "Sc3Fe7Al2", "space_group": "R-3m", "property": "relaxed structure and formation energy", "method": {"name": "r²SCAN", "program": "dft", "known_error": "On magnetic metals in our tests, it missed measured formation enthalpies by 0.08 eV per atom and volumes by 2% on average. Its competing phases and elements may have used any of our builds. Put on one zero, their energies agreed within 0.13 meV per atom in nine of ten, but about one magnetic run in fifty ended in another state."}, "notes": ["The hull is built from a list of measured and predicted phases of these elements, in the same method. Most of those were relaxed by a learned potential and then loosely by DFT, which in a few left the potential's cell as it was.", "In our tests the cohesive energies of 22 transition metals missed by 0.4 eV per atom on average, and a compound carries its elements' errors in proportion.", "The states at the Fermi level are averaged over about 0.1 eV.", "A label such as Sc1 counts that element's sites, in the structure's order.", "The formation energy is relative to hcp Sc (ferromagnetic in r²SCAN, unlike the real metal; the moments lower that metal by about 40 meV per Sc atom), ferromagnetic bcc Fe and fcc Al.", "Our list of phases has no other structure of this formula, so none was compared.", "r²SCAN puts the magnetic metals Cr, Fe and Co too low in energy beside many of their compounds, so one that has been made can seem unstable, most of all where that element is among its competing phases. In our tests, the formation energies of CoSb, Co₂P, Zr₂Co, HfCo₂, FeGe, FeSi and Cr₃Si lay about 0.1 to 0.2 eV per atom above measured ones, but those of Pt's alloys with Cr or Fe (CrPt₃, FePt, FePt₃ and Fe₃Pt) lay about as far below.", "r²SCAN can give a metal moments that are too large, or that the real one lacks, and can choose the wrong order."], "structure": {"cell": {"a": 5.028, "c": 24.074}, "sites": [["Sc", "3a", 0, 0, 0], ["Sc", "6c", 0, 0, 0.1416], ["Fe", "3b", 0, 0, 0.5], ["Fe", "18h", 0.1664, 0.8336, 0.2486], ["Al", "6c", 0, 0, 0.3329]], "relaxed_in": "r²SCAN", "before_relaxation": {"source": "a guess, made by putting other elements into a known structure and scaling its cell", "space_group": "R-3m", "cell": {"a": 5.196, "c": 22.065}, "sites": [["Sc", "3a", 0, 0, 0], ["Sc", "6c", 0, 0, 0.143], ["Fe", "3b", 0, 0, 0.5], ["Fe", "18h", 0.1665, 0.8335, 0.2621], ["Al", "6c", 0, 0, 0.3331]]}}, "values": {"formation_energy_eV_per_atom": -0.21, "energy_above_hull_meV_per_atom": 25, "cohesive_energy_eV_per_atom": 4.54, "band_gap_eV": 0.0, "states_at_fermi_level_per_eV_per_atom": 0.57, "unenhanced_sommerfeld_coefficient_mJ_per_K2_per_mol_of_atoms": 1.33, "density_g_per_cm3": 5.48, "volume_Å3_per_atom": 14.64, "magnetic_order": "ferrimagnetic", "kind_of_order_is_decided_in_this_method": true, "net_moment_μB_per_formula_unit": 12.54, "dimensions_of_bonding": 3, "is_polar": false, "nearest_neighbours_Å": {"Fe–Fe": 2.45, "Fe–Al": 2.49, "Sc–Fe": 2.86, "Sc–Al": 2.9}, "neighbours": {"Sc1": "6 Al at 2.90 Å, 12 Fe at 3.24 Å and 2 Sc at 3.41 Å", "Sc2": "12 Fe (6 at 2.86 and 6 at 2.96 Å) and 4 Sc (3 at 3.14 and 1 at 3.41 Å)", "Fe1": "6 Fe at 2.45 Å and 6 Sc at 2.96 Å [icosahedron]", "Fe2": "5 Fe (1 at 2.45, 2 at 2.51 and 2 at 2.52 Å), 2 Al at 2.49 and 2.51 Å and 5 Sc (2 at 2.86, 1 at 2.96 and 2 at 3.24 Å) [icosahedron]", "Al": "6 Fe (3 at 2.49 and 3 at 2.51 Å), 3 Sc at 2.90 Å and 3 Al at 2.90 Å"}, "lowest_mixture_of_other_formulas": [{"formula": "ScFe2", "space_group": "Fd-3m", "share_of_atoms": 0.429, "formation_energy_eV_per_atom": -0.164, "structure_is_from": "the Materials Project"}, {"formula": "Sc6Fe5Al7", "space_group": "P6_3/mcm", "share_of_atoms": 0.321, "formation_energy_eV_per_atom": -0.405, "structure_is_by_analogy": true}, {"formula": "Fe5Al", "space_group": "C2/m", "share_of_atoms": 0.25, "formation_energy_eV_per_atom": -0.138, "structure_is_by_analogy": true}], "energy_above_that_mixture_meV_per_atom": 25}, "notes_on_the_results": {"notes": ["DFT reaches this structure both by itself and after a learned potential has taken the relaxation's first steps. No distortion of lower symmetry was looked for, except any that an order of spins or orbitals brings, so the crystal may be unstable against one."]}, "run_times": {"relaxation_and_ground_state": ["The learned potential PET-OMat, first guess at the structure, which DFT may not use (12 atoms): 9 s on 4 vCPUs (AMD EPYC).", "r²SCAN single point, 5 runs (12 atoms, spin-polarised): from 24 s (49 k-points) to 61 s (338 k-points, light settings) on 4 vCPUs, summing to 2.7 min.", "r²SCAN relaxation, 8 runs (spin-polarised): from 10 s (12 atoms, 108 k-points, 2 steps) to 4.7 min (48 atoms, 60 k-points, 6 steps) on 16 vCPUs (Intel Xeon), summing to 9.0 min.", "r²SCAN single point, 5 runs (12 atoms, light settings): from 8 s (256 k-points) to 23 s (320 k-points, spin-polarised) on 4 vCPUs, summing to 73 s.", "r²SCAN single point, 14 runs (spin-polarised): from 12 s to 3.0 min (both of those: 12 atoms, 256 k-points, light settings) on 16 vCPUs, summing to 9.6 min.", "r²SCAN single point with band energies (12 atoms, 512 k-points, bands at 150 k-points, spin-polarised): 14 s on 16 vCPUs (AMD EPYC).", "Together these used 5.3 vCPU-hours."]}}